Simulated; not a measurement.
{"formula": "NaVS2", "space_group": "R3m", "property": "surface energy and work function", "of": {"face": "(0 0 0 1)", "terminations": ["half a plane of Na, with S at 2.01 Å beneath it as cut", "half a plane of Na, with S at 1.96 Å beneath it as cut"]}, "method": {"name": "r²SCAN on a slab", "program": "dft", "known_error": "In our r²SCAN tests on four faces of Fe and Ni, work functions were 0.25 to 1.0 eV too low, and Fe's mean surface energy matched measurement; other magnets' are untested."}, "notes": ["The slab was started in the crystal's magnetic order, and no other was tried at the face.", "The surface stress is rough: in our test on one face of a metal, it went from 0.8 to 1.9 N/m with the mesh and the thickness.", "The moments are sizes, for each element's outermost atoms, however deep those lie. Each is within a sphere whose radius is about 0.4 of its atom's shortest bond, so a change in that bond at the face changes the value by that alone.", "The cut leaves half of one plane on each side, and a face that ends in a whole plane can have very different values.", "The cut breaks 27.6 Na–S (2.82 to 2.88 Å) bonds per nm², for the two new faces together.", "The slab's two sides differ, so its energy and stress are their means, and any pair of numbers is in the order of the terminations.", "The slab is bare and stoichiometric. A learned potential (PET-OMat) chose its cut and starting positions, from which r²SCAN relaxed it, with its middle held. A reconstruction may have been missed, and no other thickness was tried.", "The remaining notes are on the crystal's structure and ground state.", "A real form can lie above another if it is made at high pressure or temperature. DFT can also misrank two forms, as r²SCAN puts rutile above anatase, and hcp Co above bcc.", "r²SCAN can choose the wrong magnetic order, or give one to a crystal that really has none."], "caution": "The crystal's structure or ground state is in some doubt; see the notes after the results.", "structure": {"cell": {"a": 3.543, "c": 20.115}, "sites": [["Na", "3a", 0, 0, 0], ["V", "3a", 0, 0, 0.1681], ["S", "3a", 0, 0, 0.5693], ["S", "3a", 0, 0, 0.7665]], "relaxed_in": "r²SCAN", "starting_structure": "a calculated one from the Materials Project", "slab": {"atoms": 32, "thickness_A": 13.4, "surface_cell": {"a": 3.51, "b": 12.4, "gamma": 90.0}}}, "values": {"mean_surface_energy_J_per_m2": 0.74, "work_function_eV": [1.39, 1.51], "mean_tensile_surface_stress_averaged_over_directions_N_per_m": -0.3, "outer_atoms_move_out_from_slab_middle_A": [{"Na": -0.38}, {"Na": -0.41}], "moment_within_spheres_of_topmost_atoms_μB": [{"V": 1.69}, {"V": 1.71}], "their_moment_within_spheres_in_the_crystal_μB": [{"V": 1.71}, {"V": 1.71}]}, "ground_state": {"method": "r²SCAN", "program": "dft", "energy_above_hull_meV_per_atom": 20, "magnetic_order": "antiferromagnetic", "kind_of_order_is_decided_in_this_method": false}, "notes_on_the_results": {"notes": ["The slab has a gap of 0.10 eV, at whose middle the Fermi level is taken.", "The remaining notes are on the crystal's structure and ground state.", "The crystal lies 20 meV per atom above another structure of this formula, one from the Materials Project in space group R-3m.", "The magnetic order is undecided, since the lowest states are too close to rank with confidence.", "In its magnetic order, a distortion strains the crystal by up to 1.0% and shifts atoms by up to 0.03 Å, which is averaged out in the structure that is given.", "Calculated moments can open a gap as narrow as this crystal's in one that is really a metal, as r²SCAN's do in TaSe₂, though a real gap may also be wider."]}, "run_times": {"this_property": ["The learned potential PET-OMat, first guess at the structure, which DFT may not use (16 atoms): 10 s on 4 vCPUs (AMD EPYC).", "The learned potential PET-OMat, screening and relaxations of candidate slabs, 4 runs: from 36 s (at most 96 atoms, 1 face) to 2.5 min (at most 96 atoms, 10 faces) on 16 vCPUs (Intel Xeon), summing to 5.9 min.", "r²SCAN relaxation in a fixed cell, 4 runs (spin-polarised, cell with vacuum, 5 steps): from 54 s (16 atoms, 66 k-points) to 4.2 min (48 atoms, 33 k-points) on 16 vCPUs, summing to 8.0 min.", "r²SCAN single point, 7 runs (spin-polarised): from 47 s (16 atoms, 128 k-points, cell with vacuum) to 3.4 min (16 atoms, 896 k-points) on 16 vCPUs, summing to 13 min.", "r²SCAN single point with band energies (32 atoms, 80 k-points, bands at 23 k-points, spin-polarised, cell with vacuum): 2.0 min on 16 vCPUs (AMD EPYC).", "Together these used 7.7 vCPU-hours.", "These runs were for 4 cuts of its faces together."]}}